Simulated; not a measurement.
{"formula": "K2PdF4", "space_group": "C2/m", "property": "quasiparticle band gap", "method": {"name": "G₀W₀ from r²SCAN, without phonons or spin–orbit coupling, but for the values that name the coupling", "program": "dft", "known_error": "In our tests on nine compounds of Fe, Co, Ni, Ru or Pt without moments, whose gaps are under 3 eV, G₀W₀ from r²SCAN missed the measured gap by 0.25 eV on average, and was usually too wide."}, "notes": ["For the gap with spin–orbit coupling, each band edge is moved as the coupling moves it in r²SCAN.", "Excitons absorb light below this gap: in our calculations on halides by 0.1 eV in a network with a narrow gap, as in PbI₂, and by 0.5 to 2.3 eV where the gap is wide or the complexes are separate, as in NaCl, LiF and Cs₂TiBr₆.", "The DFT code gives the quasiparticle levels, and our own scripts extrapolate them in plane waves and k-points and interpolate them onto a denser mesh of k-points.", "Coordinates of k are in the reciprocal axes of the conventional cell."], "caution": "Some of these results are doubtful; see the notes after them.", "structure": {"cell": {"a": 9.47, "b": 5.909, "c": 4.292, "beta": 91.38}, "sites": [["K", "4i", 0.3484, 0, 0.2787], ["Pd", "2a", 0, 0, 0], ["F", "8j", 0.1078, 0.2394, 0.2209]], "relaxed_in": "r²SCAN", "starting_structure": "a calculated one from the Materials Project"}, "values": {"band_gap_eV": 6.33, "gap_type": "indirect", "valence_top_at": "zone-boundary point k = (0.5, 0.5, −0.5)", "conduction_bottom_at": "zone-boundary point k = (0.5, 0.5, 0)", "least_direct_gap_eV": 6.4, "least_direct_gap_at": "zone-boundary point k = (0.5, 0.5, −0.5)", "numerical_error_eV": 0.06, "quasiparticle_weight_at_valence_top": 0.79, "quasiparticle_weight_at_conduction_bottom": 0.79, "gap_between_the_same_states_in_r²SCAN_eV": 2.51, "gap_between_the_same_states_with_bare_exchange_eV": 14.1, "band_gap_with_spin_orbit_eV": 6.21, "least_direct_gap_with_spin_orbit_eV": 6.28}, "ground_state": {"method": "r²SCAN", "program": "dft", "energy_above_hull_meV_per_atom": 0, "band_gap_eV": 2.5, "magnetic_order": "none"}, "notes_on_the_results": {"notes": ["In r²SCAN the conduction-band bottom is at a point near k = (0.01, 0.48, −0.01), where G₀W₀'s band is too near its own bottom to tell which is lower.", "On 64 k-points, with the screening and the empty bands cut off at 100 eV, G₀W₀'s gap is an unconverged 6.28 eV. Extrapolating the mesh, from 32 and 64 points, changes that by −0.01 eV. Extrapolating the basis, by runs with harder PAW files and cutoffs of up to 260 eV on a coarser mesh, and by a remainder that is fitted to higher cutoffs in small cells, changes it by +0.06 eV. The numerical error is about ±0.06 eV, mostly from the basis.", "G₀W₀ more than doubles r²SCAN's gap, so it depends more than usual on that start. In our tests on 14 such crystals, a start from HSE06 gave 0.1 to 1.3 eV more, with a median of 0.45."]}, "run_times": {"this_property": ["G₀W₀@r²SCAN quasiparticle energies with their ground state, 5 runs (7 atoms): from 10 s (2×2×2 k-mesh, 305 bands, 100 eV screening cutoff) to 65 s (2×2×2 k-mesh, 1,175 bands, 260 eV screening cutoff) on 4 vCPUs (Intel Xeon), summing to 2.2 min.", "G₀W₀@r²SCAN quasiparticle energies with their ground state (7 atoms, 64 k-points, 305 bands, 100 eV screening cutoff): 6 s on 16 vCPUs (AMD EPYC).", "r²SCAN single point with band energies, 2 runs (7 atoms, 80 k-points): 6 s (bands at 2 k-points) and 9 s (bands at 21 k-points) on 4 vCPUs (Intel Xeon).", "r²SCAN+SOC single point with band energies (7 atoms, 80 k-points, with a search for the band edges over many further k-points): 7 s on 16 vCPUs (Intel Xeon).", "Together these used 13 vCPU-minutes."]}}